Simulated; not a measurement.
{"formula": "Y2Ir3Zn", "space_group": "R-3m", "property": "optical response and colour of a metal", "method": {"name": "r²SCAN", "program": "dft", "known_error": "In our tests on 21 metals, its reflectance near 633 nm missed the measured one by 4 percentage points in the median, but by 19 to 28 in copper, TiN and AuAl₂, and in an earlier test by 38 in VN."}, "notes": ["The spectrum is that of independent particles, without local fields or spin–orbit coupling. The free electrons' damping isn't calculated, but taken as 0.1 eV. The transitions between bands are smeared by 0.1 eV, and their lifetimes, which would smooth peaks and dips, are left out.", "A reflectance is a flat surface's at normal incidence, and the colour is that of its mirror reflection in daylight. They and ε are means over polarisations. The film is free-standing and has that mean ε, and the sunlight is AM1.5G. The sphere is far smaller than the wavelength, and a value for a range is a mean over photon energy. The dip is the lowest clear local minimum from 390 to 750 nm, and its place is only rough.", "The lowest plasmon is taken as the first energy at which ε₁ rises through zero with an ε₂ under 2, or under 5 if that zero is sharp. The strongest peak of energy loss can lie far higher. Over 8 eV ε₁ often grazes zero, so the plasmon can be many eV wide, and another zero could have counted. Its energy hasn't been tested against measurement."], "caution": "The crystal's structure or ground state is in some doubt; see the notes after the results.", "structure": {"cell": {"a": 5.498, "c": 12.183}, "sites": [["Y", "6c", 0, 0, 0.3733], ["Ir", "9d", 0.5, 0, 0.5], ["Zn", "3a", 0, 0, 0]], "relaxed_in": "r²SCAN", "starting_structure": "a calculated one from the Alexandria database"}, "values": {"unscreened_plasma_energy_of_free_electrons_eV": 3.76, "least_unscreened_plasma_energy_over_polarisations_eV": 3.54, "polarisation_of_plasmon_and_onset": "along c", "lowest_plasmon_eV": 12.4, "interband_onset_eV": null, "reflectance_percent": {"450 nm": 56, "550 nm": 52, "633 nm": 53, "650 nm": 54}, "permittivity_at_633_nm": {"ε1": -0.32, "ε2": 18}, "dip_in_reflectance": {"wavelength_nm": 570, "reflectance_percent": 51}, "interband_ε2": {"0.5 eV": 77, "0.75 eV": 54, "1 eV": 49, "1.25 eV": 37, "1.5 eV": 28, "2 eV": 18, "3 eV": 14, "5 eV": 7.1}, "plasmonic_quality_−ε1/ε2_at_633_nm": 0.02, "colour_CIELAB": {"L*": 78, "a*": 0, "b*": -3, "C*": 3}, "sunlight_absorbed_by_an_opaque_piece_percent": 39, "daylight_through_a_10_nm_film_percent": 22, "width_of_hyperbolic_range_eV": 0.0, "absorption_of_a_small_sphere_in_water_um2_per_um3": {"400 to 700 nm": 14, "700 to 1350 nm": 4.6}, "mean_interband_ε2_from_800_to_2500_nm": 47}, "ground_state": {"method": "r²SCAN", "program": "dft", "energy_above_hull_meV_per_atom": 27, "magnetic_order": "none"}, "notes_on_the_results": {"notes": ["The free electrons' plasma energy is 3.76 eV (3.5 across c and 4.2 along c). The plasmon is given for light polarised along c, where the crystal conducts best. That polarisation's ε₁ first rises through zero at 1.84 eV, but with an ε₂ of 15 that is too damped to count as a plasmon. The lowest zero that is sharp, or has little loss, is the plasmon at 12.40 eV.", "For light polarised along c, the ε₂ of the transitions between bands is already over 1 at 0.3 eV, the lowest energy that is looked at, so no onset is given. A clear window, in which it stays under 1 just above the plasmon, is looked for only where the plasmon lies under 5 eV.", "At 633 nm, by axis, ε is −2.3 + 19i across c and 3.7 + 17i along c. Depending on the polarisation, it reflects 55% across c and 47% along c, a contrast of 8 points.", "The absorption of a small sphere of it in water has no strong, clear peak between 0.5 and 5 eV, but rises to 72 μm² per μm³ by 5 eV. The sphere's plasmon needs ε₁ near −3.5 and a small ε₂.", "From 6.72 eV to 8 eV, the highest that is looked at, ε₁ is negative for one polarisation and positive for another, and that is the widest of several such stretches. But to count as hyperbolic it has to be larger in size than ε₂ in both, and no such range is 0.05 eV wide. Within that stretch it comes nearest at 7.60 eV, where ε is 1.2 + 5.1i across c and −1.3 + 4.0i along c.", "The remaining notes are on the crystal's structure and ground state.", "Spin–orbit coupling takes the ground state's density of states at the Fermi level from 0.64 to 0.79 per eV per atom. So large a change may come from a sharp peak, and is then unreliable."]}, "run_times": {"this_property": ["r²SCAN single point with independent-particle optics (6 atoms, 676 k-points, 338-point k-mesh for the optics, 101 bands, k·p interpolation between the k-points): 47 s on 4 vCPUs (AMD EPYC)."]}}